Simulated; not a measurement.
{"formula": "MgCr2S4", "space_group": "P-3m1", "property": "Bader charges", "method": {"name": "r²SCAN+rVV10, with Bader's analysis of the density", "program": "our DFT code", "known_error": "In our tests on over 100 crystals, our DFT code's and VASP's mean charges of an element differed by 0.01 e in the median, and by about 0.3 e at most, in perchlorates, where our DFT code's match a calculation with all the electrons."}, "notes": ["Sites are numbered by element in the order of the structure's list, and are given only where an element's atoms differ by 0.05 e or more.", "A Bader charge is not an oxidation state: in a salt it's usually smaller, and in an alloy it also counts how the atoms share the space.", "Our own script averages the atoms' charges, and gives any maximum of the density on a bond between two like atoms of a non-metal or metalloid to those atoms.", "The remaining notes are on the crystal's structure and ground state.", "Without a U, the gap in r²SCAN+rVV10 of a compound with moments on an open d shell can be several times too narrow.", "r²SCAN+rVV10 can choose the wrong magnetic order, or give one to a crystal that really has none."], "caution": "The crystal's structure or ground state is in some doubt; see the notes after the results.", "values": {"mean_charges_e": {"Mg": 1.7, "Cr": 1.37, "S": -1.11}, "charges_of_unlike_sites_e": {"S1": -1.42, "S2": -0.8}, "mean_basin_volumes_Å3": {"Mg": 5.3, "Cr": 9.8, "S": 24.3}}, "structure": {"cell": {"a": 3.493, "c": 11.562}, "sites": [["Mg", "1a", 0, 0, 0], ["Cr", "2c", 0, 0, 0.2682], ["S", "2d", "1/3", "2/3", 0.1348], ["S", "2d", "1/3", "2/3", 0.6281]], "relaxed_in": "r²SCAN+rVV10", "starting_structure": "a calculated one from the Materials Project"}, "ground_state": {"method": "r²SCAN+rVV10", "program": "our DFT code", "energy_above_hull_meV_per_atom": 89, "magnetic_order": "ferromagnetic", "kind_of_order_is_decided_in_this_method": false}, "notes_on_the_results": {"notes": ["The remaining notes are on the crystal's structure and ground state.", "The crystal lies 89 meV per atom above another structure of this formula, one from the Materials Project in space group Fd-3m.", "The magnetic order is undecided, since the lowest states are too close to rank with confidence.", "The gap depends on the order: in r²SCAN+rVV10 and on the same k-points, another state, with opposed spins and no net moment, has a gap that is 0.06 eV wider."]}, "run_times": {"this_property": ["Our DFT code, r²SCAN+rVV10 single point with Bader charges (7 atoms, 432 k-points, spin-polarised): 32 s on 4 vCPUs (AMD EPYC)."]}}